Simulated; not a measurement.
{"formula": "Ti2Co4GaAl", "space_group": "P4/mmm", "property": "relaxed structure and formation energy", "method": {"name": "r²SCAN", "program": "dft", "known_error": "On magnetic metals in our tests, it missed measured formation enthalpies by 0.08 eV per atom and volumes by 2% on average. Its competing phases and elements may have used any of our builds. Put on one zero, their energies agreed within 0.13 meV per atom in nine of ten, but about one magnetic run in fifty ended in another state."}, "notes": ["A learned potential took the relaxation's first steps, and DFT finished it. No distortion of lower symmetry was looked for, except any that an order of spins or orbitals brings, so the crystal may be unstable against one.", "The hull is built from a list of measured and predicted phases of these elements, in the same method. Most of those were relaxed by a learned potential and then loosely by DFT, which in a few left the potential's cell as it was.", "In our tests the cohesive energies of 22 transition metals missed by 0.4 eV per atom on average, and a compound carries its elements' errors in proportion.", "The states at the Fermi level are averaged over about 0.1 eV.", "A label such as Ti1 counts that element's sites, in the structure's order.", "Our list of phases has no other structure of this formula, so none was compared.", "r²SCAN puts the magnetic metals Cr, Fe and Co too low in energy beside many of their compounds, so one that has been made can seem unstable, most of all where that element is among its competing phases. In our tests, the formation energies of CoSb, Co₂P, Zr₂Co, HfCo₂, FeGe, FeSi and Cr₃Si lay about 0.1 to 0.2 eV per atom above measured ones, but those of Pt's alloys with Cr or Fe (CrPt₃, FePt, FePt₃ and Fe₃Pt) lay about as far below.", "r²SCAN can give a metal moments that are too large, or that the real one lacks, and can choose the wrong order."], "caution": "Some of these results are doubtful; see the notes after them.", "values": {"formation_energy_eV_per_atom": -0.556, "energy_above_hull_meV_per_atom": 0, "cohesive_energy_eV_per_atom": 4.89, "band_gap_eV": 0.0, "states_at_fermi_level_per_eV_per_atom": 0.25, "unenhanced_sommerfeld_coefficient_mJ_per_K2_per_mol_of_atoms": 0.58, "density_g_per_cm3": 7.22, "volume_Å3_per_atom": 12.31, "magnetic_order": "antiferromagnetic", "kind_of_order_is_decided_in_this_method": true, "net_moment_μB_per_formula_unit": 0.0, "dimensions_of_bonding": 3, "is_polar": false, "nearest_neighbours_Å": {"Co–Al": 2.51, "Ti–Co": 2.51, "Co–Ga": 2.52}, "neighbours": {"Ti1": "8 Co at 2.51 Å, 4 Al at 2.89 Å and 2 Ga at 2.94 Å", "Ti2": "8 Co at 2.52 Å, 4 Ga at 2.89 Å and 2 Al at 2.94 Å", "Co": "4 Ti (2 at 2.51 and 2 at 2.52 Å), 2 Al at 2.51 Å, 2 Ga at 2.52 Å and 6 Co (4 at 2.89, 1 at 2.93 and 1 at 2.96 Å)", "Ga": "8 Co at 2.52 Å and 6 Ti (4 at 2.89 and 2 at 2.94 Å)", "Al": "8 Co at 2.51 Å and 6 Ti (4 at 2.89 and 2 at 2.94 Å)"}, "lowest_mixture_of_other_formulas": [{"formula": "Co2TiAl", "space_group": "Fm-3m", "share_of_atoms": 0.5, "formation_energy_eV_per_atom": -0.604, "structure_is_from": "the Materials Project"}, {"formula": "Co2TiGa", "space_group": "Fm-3m", "share_of_atoms": 0.5, "formation_energy_eV_per_atom": -0.509, "structure_is_from": "the Materials Project"}], "energy_above_that_mixture_meV_per_atom": 0}, "structure": {"cell": {"a": 4.09, "c": 5.888}, "sites": [["Ti", "1a", 0, 0, 0], ["Ti", "1d", 0.5, 0.5, 0.5], ["Co", "4i", 0, 0.5, 0.2487], ["Ga", "1b", 0, 0, 0.5], ["Al", "1c", 0.5, 0.5, 0]], "relaxed_in": "r²SCAN", "before_relaxation": {"source": "a calculated one from the Open Quantum Materials Database", "space_group": "P4/mmm", "cell": {"a": 4.116, "c": 5.824}, "sites": [["Ti", "1a", 0, 0, 0], ["Ti", "1d", 0.5, 0.5, 0.5], ["Co", "4i", 0, 0.5, 0.2492], ["Ga", "1b", 0, 0, 0.5], ["Al", "1c", 0.5, 0.5, 0]]}}, "notes_on_the_results": {"notes": ["The formation energy is relative to ω-Ti (lower in r²SCAN than its usual form), ferromagnetic fcc Co (lower in r²SCAN than its usual form), α-Ga and fcc Al.", "The relaxed crystal is itself among the listed phases, one from OQMD.", "In its magnetic order, a distortion strains the crystal by up to 1.8%, which is averaged out in the structure that is given.", "Its electrons could fill whole bands, but these overlap the next by at least 1.90 eV."]}, "run_times": {"relaxation_and_ground_state": ["The learned potential PET-OMat, first guess at the structure, which DFT may not use (8 atoms): 11 s on 4 vCPUs (AMD EPYC).", "r²SCAN single point (8 atoms, 96 k-points, spin-polarised): 16 s on 4 vCPUs (Intel Xeon).", "r²SCAN relaxation, 5 runs (spin-polarised): from 12 s (8 atoms, 864 k-points, 4 steps) to 41 s (16 atoms, 432 k-points, 4 steps) on 16 vCPUs, summing to 1.8 min.", "r²SCAN single point, 15 runs: from 7 s (8 atoms, 360 k-points, light settings) to 43 s (16 atoms, 196 k-points, spin-polarised, light settings) on 4 vCPUs, summing to 4.9 min.", "r²SCAN single point, 10 runs (16 atoms, spin-polarised): from 12 s (180 k-points, light settings) to 26 s (432 k-points) on 16 vCPUs, summing to 2.8 min.", "r²SCAN single point with band energies (16 atoms, 432 k-points, bands at 189 k-points, spin-polarised): 44 s on 16 vCPUs (AMD EPYC).", "Together these used 1.8 vCPU-hours."]}}